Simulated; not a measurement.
{"formula": "LuGaO3", "space_group": "Pnma", "property": "band gap", "method": {"name": "HSE06, without phonons or spin–orbit coupling, but for the values that name the coupling", "program": "dft"}, "notes": ["The remaining notes are on the crystal's structure and ground state.", "Another structure of this formula, one from the Materials Project in space group P6_3cm, lies 22 meV per atom below the crystal."], "structure": {"cell": {"a": 5.498, "b": 7.494, "c": 5.176}, "sites": [["Lu", "4c", 0.0712, 0.25, 0.4793], ["Ga", "4a", 0, 0, 0], ["O", "4c", 0.4581, 0.25, 0.6173], ["O", "8d", 0.1938, 0.5594, 0.6911]], "relaxed_in": "r²SCAN", "starting_structure": "a calculated one from the Open Quantum Materials Database"}, "values": {"band_gap_eV": 5.74, "gap_type": "direct", "valence_top_at": "Γ", "conduction_bottom_at": "Γ", "least_direct_gap_eV": 5.74, "band_gap_with_spin_orbit_eV": 5.69}, "ground_state": {"method": "r²SCAN", "program": "dft", "energy_above_hull_meV_per_atom": 35, "band_gap_eV": 4.71, "magnetic_order": "none"}, "notes_on_the_results": {"notes": ["The gap with spin–orbit coupling is HSE06's, less the 0.05 eV that the coupling takes from the gap in r²SCAN on this structure."], "on_the_method": {"known_error": "In our tests on crystals other than halides to which it gave 4 to 6 eV, HSE06 missed 14 measured band gaps by 0.4 eV on average, nearly always too narrow, and 28 edges of absorption by as much, either way."}}, "run_times": {"this_property": ["HSE06 single point with band energies (20 atoms, 24 k-points, bands at 4 k-points): 28 s on 16 vCPUs (AMD EPYC).", "r²SCAN+SOC single point with band energies (20 atoms, 54 k-points, with a search for the band edges over many further k-points): 26 s on 16 vCPUs (AMD EPYC).", "Together these used 14 vCPU-minutes.", "Of these, the runs added for a study of the band edges with spin–orbit coupling (methods run: r²SCAN+SOC) used 6.9 vCPU-minutes.", "A calculation may also rest on runs that weren't added for it."]}}